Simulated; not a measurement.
{"formula": "Sc5Co4Pt", "space_group": "P4/mmm", "property": "relaxed structure and formation energy", "method": {"name": "r²SCAN", "program": "dft", "known_error": "On magnetic metals in our tests, it missed measured formation enthalpies by 0.08 eV per atom and volumes by 2% on average. Its competing phases and elements may have used any of our builds. Put on one zero, their energies agreed within 0.13 meV per atom in nine of ten, but about one magnetic run in fifty ended in another state."}, "notes": ["A learned potential took the relaxation's first steps, and DFT finished it. No distortion of lower symmetry was looked for, except any that an order of spins or orbitals brings, so the crystal may be unstable against one.", "The values with spin–orbit coupling rest on a further run, with no atom moved and the spins started along c. All the others leave it out.", "The hull is built from a list of measured and predicted phases of these elements, in the same method. Most of those were relaxed by a learned potential and then loosely by DFT, which in a few left the potential's cell as it was.", "In our tests the cohesive energies of 22 transition metals missed by 0.4 eV per atom on average, and a compound carries its elements' errors in proportion.", "The states at the Fermi level are averaged over about 0.1 eV.", "A label such as Sc1 counts that element's sites, in the structure's order.", "The formation energy is relative to hcp Sc (ferromagnetic in r²SCAN, unlike the real metal; the moments lower that metal by about 40 meV per Sc atom), ferromagnetic fcc Co (lower in r²SCAN than its usual form) and fcc Pt.", "Our list of phases has no other structure of this formula, so none was compared.", "r²SCAN puts the magnetic metals Cr, Fe and Co too low in energy beside many of their compounds, so one that has been made can seem unstable, most of all where that element is among its competing phases. In our tests, the formation energies of CoSb, Co₂P, Zr₂Co, HfCo₂, FeGe, FeSi and Cr₃Si lay about 0.1 to 0.2 eV per atom above measured ones, but those of Pt's alloys with Cr or Fe (CrPt₃, FePt, FePt₃ and Fe₃Pt) lay about as far below.", "r²SCAN can give a metal moments that are too large, or that the real one lacks, and can choose the wrong order."], "values": {"formation_energy_eV_per_atom": -0.513, "energy_above_hull_meV_per_atom": 19, "cohesive_energy_eV_per_atom": 4.99, "band_gap_eV": 0.0, "states_at_fermi_level_per_eV_per_atom": 0.35, "unenhanced_sommerfeld_coefficient_mJ_per_K2_per_mol_of_atoms": 0.83, "density_g_per_cm3": 6.81, "volume_Å3_per_atom": 15.98, "magnetic_order": "ferromagnetic", "kind_of_order_is_decided_in_this_method": true, "net_moment_μB_per_formula_unit": 1.24, "formation_energy_with_spin_orbit_eV_per_atom": -0.507, "band_gap_with_spin_orbit_eV": 0.0, "states_at_fermi_level_with_spin_orbit_per_eV_per_atom": 0.34, "dimensions_of_bonding": 3, "is_polar": false, "nearest_neighbours_Å": {"Sc–Co": 2.7, "Sc–Pt": 2.81}, "neighbours": {"Sc1": "8 Co at 2.74 Å and 6 Sc (2 at 3.11 and 4 at 3.18 Å)", "Sc2": "8 Co (4 at 2.72 and 4 at 2.77 Å) and 6 Sc (2 at 3.11 and 4 at 3.18 Å)", "Sc3": "4 Co at 2.70 Å, 4 Pt at 2.81 Å and 6 Sc (1 at 3.11, 4 at 3.18 and 1 at 3.39 Å)", "Co1": "8 Sc (4 at 2.72 and 4 at 2.74 Å) and 6 Co (1 at 3.14, 1 at 3.15 and 4 at 3.18 Å)", "Co2": "8 Sc (4 at 2.70 and 4 at 2.77 Å), 5 Co (1 at 3.15 and 4 at 3.18 Å) and 1 Pt at 3.19 Å", "Pt": "8 Sc at 2.81 Å, 4 Pt at 3.18 Å and 2 Co at 3.19 Å"}, "lowest_mixture_of_other_formulas": [{"formula": "Sc6Co5Pt", "space_group": "Cmmm", "share_of_atoms": 0.6, "formation_energy_eV_per_atom": -0.493, "structure_is_from": "Alexandria"}, {"formula": "Sc4Co3Pt", "space_group": "R-3m", "share_of_atoms": 0.4, "formation_energy_eV_per_atom": -0.591, "structure_is_by_analogy": true}], "energy_above_that_mixture_meV_per_atom": 19}, "structure": {"cell": {"a": 3.178, "c": 15.821}, "sites": [["Sc", "1a", 0, 0, 0], ["Sc", "2g", 0, 0, 0.1966], ["Sc", "2g", 0, 0, 0.3929], ["Co", "2h", 0.5, 0.5, 0.0993], ["Co", "2h", 0.5, 0.5, 0.2987], ["Pt", "1d", 0.5, 0.5, 0.5]], "relaxed_in": "r²SCAN", "before_relaxation": {"source": "a calculated one from the Alexandria database", "space_group": "P4/mmm", "cell": {"a": 3.172, "c": 15.748}, "sites": [["Sc", "1a", 0, 0, 0], ["Sc", "2g", 0, 0, 0.1958], ["Sc", "2g", 0, 0, 0.392], ["Co", "2h", 0.5, 0.5, 0.0986], ["Co", "2h", 0.5, 0.5, 0.2966], ["Pt", "1d", 0.5, 0.5, 0.5]]}}, "notes_on_the_results": {"notes": ["The relaxed crystal is itself among the listed phases, one from Alexandria."]}, "run_times": {"relaxation_and_ground_state": ["The learned potential PET-OMat, first guess at the structure, which DFT may not use (10 atoms): 13 s on 4 vCPUs (Intel Xeon).", "r²SCAN single point, 2 runs (10 atoms, spin-polarised): 25 s (50 k-points) and 78 s (288 k-points, light settings) on 4 vCPUs (AMD EPYC).", "r²SCAN single point, 4 runs (20 atoms, 144 k-points, spin-polarised, light settings): 27 s to 3.3 min each on 16 vCPUs (AMD EPYC), summing to 8.1 min.", "r²SCAN relaxation, 6 runs (spin-polarised): from 17 s (10 atoms, 288 k-points, 5 steps) to 2.7 min (40 atoms, 144 k-points, 4 steps) on 16 vCPUs (AMD EPYC), summing to 6.3 min.", "r²SCAN single point, 6 runs (10 atoms, light settings): from 14 s (288 k-points) to 35 s (288 k-points, spin-polarised) on 4 vCPUs (AMD EPYC), summing to 2.6 min.", "r²SCAN single point, 20 runs (spin-polarised): from 12 s (20 atoms, 144 k-points, light settings) to 98 s (40 atoms, 144 k-points) on 16 vCPUs (AMD EPYC), summing to 8.7 min.", "r²SCAN single point with band energies (10 atoms, 576 k-points, bands at 162 k-points, spin-polarised): 22 s on 16 vCPUs (AMD EPYC).", "r²SCAN single point with density of states (10 atoms, 162 k-points, 1,296-point k-mesh for the density of states, spin-polarised): 16 s on 16 vCPUs (AMD EPYC).", "r²SCAN+SOC single point with density of states (10 atoms, 162 k-points, 1,296-point k-mesh for the density of states): 42 s on 16 vCPUs (AMD EPYC).", "Together these used 6.8 vCPU-hours."]}}